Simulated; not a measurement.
{"formula": "CsCoNpS3", "space_group": "Cmcm", "property": "effective masses", "method": {"name": "r²SCAN+rVV10 without spin–orbit coupling or phonons, as the bare bands' conductivity masses, averaged over each edge's carriers at 300 K", "program": "The DFT code and BoltzTraP2 26.3.1", "known_error": "We have no test on magnets or on f bands, whose masses depend strongly on the functional."}, "notes": ["A carrier's mass is the harmonic mean over directions.", "The distance to the next band is the least at one k-point, among the states within 0.1 eV of the edge.", "The moments are held in their order, which a real crystal may have lost at 300 K. Another order, even of nearly the same energy, can halve or double a heavy mass.", "Values are capped at 50 mₑ. A heavier mass is only rough, and the interpolation's noise can make it far too light.", "In reality an actinide's 5f bands are much changed by spin–orbit coupling and by correlation, which are left out, so the figures for any edge that is made of them are only a rough guide.", "The remaining notes are on the crystal's structure and ground state.", "A partly filled 5f shell has several states in r²SCAN, and a calculation can end in one that is up to 0.1 eV per atom above the lowest, with another gap and another ranking of the magnetic orders.", "The ground state's moments on neptunium are the spins alone, without the orbital moments that spin–orbit coupling brings. The real moments on neptunium, and their order, may be quite different, or they may vanish.", "r²SCAN puts the filled 5f levels of neptunium too high and the empty ones too low, so the real gap may be much wider than r²SCAN's.", "The ground state's two gaps alone don't show whether spin–orbit coupling has inverted the bands.", "r²SCAN+rVV10 can choose the wrong magnetic order, or give one to a crystal that really has none."], "caution": "Some of these results are doubtful; see the notes after them.", "structure": {"cell": {"a": 3.954, "b": 15.221, "c": 10.348}, "sites": [["Cs", "4c", 0, 0.266, 0.25], ["Co", "4c", 0, 0.5428, 0.25], ["Np", "4a", 0, 0, 0], ["S", "4c", 0, 0.9526, 0.25], ["S", "8f", 0, 0.3836, 0.5592]], "relaxed_in": "r²SCAN+rVV10", "starting_structure": "a calculated one from the Alexandria database"}, "values": {"electron_mass_mₑ": 1.7, "electron_masses_by_direction_mₑ": {"along c": 0.66, "along a": 4.6, "along b": "over 50"}, "electron_density_of_states_mass_mₑ": 3.3, "effective_density_of_conduction_states_at_300_K_per_cm3": 1.5e+20, "distance_to_the_next_conduction_band_of_its_spin_eV": 0.0, "hole_mass_mₑ": 2.5, "hole_masses_by_direction_mₑ": {"along c": 1.0, "along a": 4.2, "along b": "over 50"}, "hole_density_of_states_mass_mₑ": 3.9, "effective_density_of_valence_states_at_300_K_per_cm3": 1.9e+20, "distance_to_the_next_valence_band_of_its_spin_eV": 0.21}, "ground_state": {"method": "r²SCAN+rVV10", "program": "dft", "energy_above_hull_meV_per_atom": 0, "magnetic_order": "antiferromagnetic", "kind_of_order_is_decided_in_this_method": false}, "notes_on_the_results": {"notes": ["Electrons: 0.66 mₑ along c, 4.56 along a and over 1400 along b, with a harmonic mean of 1.74. Their density-of-states mass, with all bands and valleys, is 3.30 mₑ. At the edge's own wavevector, the next band of its spin lies 0.42 eV higher. Among the states within 0.1 eV of the edge, that vertical distance falls to zero.", "Holes: 1.02 mₑ along c, 4.22 along a and over 11000 along b, with a harmonic mean of 2.47. Their density-of-states mass, with all bands and valleys, is 3.91 mₑ. At the edge's own wavevector, the next band of its spin lies 0.45 eV lower. Among the states within 0.1 eV of the edge, that vertical distance falls to about 0.21 eV.", "HSE06 leaves no gap, so the real crystal may be a semimetal without these band edges.", "The magnetic cell is twice as large as the crystal's primitive cell. That folds the bands, so the next band can be the same one, brought from another wavevector.", "The remaining notes are on the crystal's structure and ground state.", "The magnetic order is undecided, since the lowest states are too close to rank with confidence.", "The gap depends on the order: in r²SCAN+rVV10 and on the same k-points, another state, with a net moment of 1.0 μB per formula unit, has a gap that is 0.07 eV narrower."]}, "run_times": {"this_property": ["r²SCAN+rVV10 single point with band energies, 7 runs (24 atoms, 60 k-points, spin-polarised): from 6.1 min (bands at 24 k-points) to 21 min (bands at 244 k-points) on 16 vCPUs, summing to 72 min.", "BoltzTraP2, band interpolation and Boltzmann transport (24 atoms, 20 bands, 531 irreducible k-points): 10 s on 4 vCPUs (Intel Xeon).", "Together these used 19 vCPU-hours."]}}